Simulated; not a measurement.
{"material": "amorphous ErTaO₄ on monolayer WS₂", "family": "amorphous insulators on monolayer channels", "design": {"channel": "WS2", "host": "Ta", "guest": "Er", "share": 0.5, "nitrogen": 0}, "what": "one periodic stack of amorphous ErTaO₄ and monolayer WS₂, with two interfaces", "formula": "Er18Ta18W12H8O76S24", "method": "A stack is periodic, with one perfect trigonal prismatic sheet of 12 formula units between the two faces of a film of the insulator. The film was melted and quenched alone by the learned potential PET-MAD, with every mass set to 25 u, and four hydrogens on each face, which extra anions balance (two H₂O in an oxide). Restraints kept it within 21 Å, the anions apart, and each hydrogen on an anion near its face. That potential, with D3's dispersion, laid the sheet on the film and set the stack's height. Then r²SCAN+rVV10 relaxed its atoms for up to about eight steps at Γ, and r²SCAN at one other k-point lined up the sheet and the film's middle by the potentials at their atoms. The insulator's edges are medians over 6 cells of the glass alone, which PET-MAD quenched and r²SCAN relaxed. They are from PBE0 with 1/ε∞ of exact exchange, in one snapshot of PET-MAD's zero-point and 300 K vibrations. The sheet is cut from the 2H crystal, as r²SCAN+rVV10 relaxes that. Its edges are the free sheet's in HSE06, each moved as spin–orbit coupling moves r²SCAN's. The code is our DFT code, but for the crystal, the spin–orbit shifts and the glass's ε∞, which are VASP's.", "check_against_measurements": {"summary": "This method failed its check, against 20 barriers for holes by photoemission on MoS₂ and WS₂ of one or more layers. A change of insulator was 1.31 eV off (root mean square), where 0.5 was allowed and predicting no change gives 1.28. The values were 1.0 eV off, and the worst, one each of TiO₂ and ZnO, 2.5 eV. Three changes of channel on silica were 0.95 eV off, against 0.57. Six conduction edges by internal photoemission were from 0.4 eV too low to 1.4 eV too high. These figures are from before hydrogen was tethered to the anions in the melt. The channel's gap, which the barrier for electrons subtracts, is unchecked, as are the density, the permittivity and the bonds.", "properties": {}}, "known_limit": "Where our DFT code holds a lanthanide's 4f shell in the core, it uses pslibrary's PAW files with an added f projector. That projector was set by agreement with VASP, so a repeat in VASP isn't wholly independent.", "caveats": ["The barriers rest on the dipoles of the film's faces, which the potential and the assumed amount of hydrogen set, and the standard errors leave that out. The potential feels no long-range field, and nothing keeps a film unpolarised. So a stack's barriers are for the film's middle, between faces whose own can differ by 2 eV. An insulator that is grown on a sheet may meet it quite differently, and its screening of the sheet's gap isn't included.", "A stack has a gap if r²SCAN gives it over 0.3 eV at its one k-point. The others are averaged in, and the mean is unsound if they are the majority.", "The learned potential treated Er as Y. DFT has Er with its 4f shell in the core, so the edges leave out any 4f levels.", "By our own rule, a cell is partly crystallised if its cations' strongest Bragg peak is over half a perfect crystal's. Glassy ones have 0.15 to 0.4 of it, and some lie between.", "The hybrid's gaps of these glasses can miss those of real films by about 2 eV either way. Silica's is 9.9 eV against a measured 8.9 (Afanas'ev and Stesmans, 2000).", "The quick quench leaves defects in some films, such as molecules of water, or silicon with under four anions."], "this_stack": {"electron_barrier_ev": 1.289, "hole_barrier_ev": 2.319, "r2scan_gap_at_one_k_point_ev": 2.429}, "mean_of_all_stacks": {"electron_barrier_ev": 1.552, "hole_barrier_ev": 2.058, "percent_with_a_gap": 100.0}, "partly_crystallised": false, "strongest_bragg_peak_of_the_cations": 0.272, "closest_pair_across_without_hydrogen": {"atoms": "S–O", "angstrom": 2.9}, "hydrogens_on_no_anion": 0, "oxygens_with_two_or_more_hydrogens": 1, "quench_ps": 14.1, "structure_from_learned_potential": {"lattice_angstrom": [[10.97, 0.0, 0.0], [-5.485, 9.5, 0.0], [0.0, 0.0, 24.462]], "sites_fractional": [["W", 0.2014, 0.6701, 0.0675], ["S", 0.8673, 0.3371, 0.003], ["S", 0.8673, 0.3351, 0.1302], ["W", 0.3679, 0.0026, 0.0666], ["S", 0.0342, 0.6692, 0.004], ["S", 0.0349, 0.6708, 0.132], ["W", 0.2017, 0.1704, 0.0647], ["S", 0.8666, 0.8348, 0.0031], ["S", 0.867, 0.8374, 0.1309], ["W", 0.3676, 0.503, 0.0662], ["S", 0.0327, 0.1694, 0.0017], ["S", 0.0367, 0.1693, 0.1285], ["W", 0.5329, 0.8356, 0.0668], ["S", 0.2007, 0.504, 0.0029], ["S", 0.2008, 0.5018, 0.1304], ["W", 0.5334, 0.3352, 0.0665], ["S", 0.2, 0.0005, 0.0022], ["S", 0.2019, 0.0058, 0.1287], ["W", 0.7007, 0.6696, 0.0672], ["S", 0.3698, 0.3383, 0.0016], ["S", 0.3663, 0.3358, 0.1295], ["W", 0.8673, 0.0025, 0.0663], ["S", 0.5348, 0.6703, 0.0031], ["S", 0.5332, 0.669, 0.1306], ["W", 0.7006, 0.1693, 0.0666], ["S", 0.3667, 0.8357, 0.0034], ["S", 0.3677, 0.8367, 0.1312], ["W", 0.8684, 0.5027, 0.0679], ["S", 0.5346, 0.1694, 0.0027], ["S", 0.5344, 0.1698, 0.1304], ["W", 0.0334, 0.836, 0.0672], ["S", 0.7033, 0.503, 0.0045], ["S", 0.699, 0.5014, 0.1306], ["W", 0.034, 0.3359, 0.0663], ["S", 0.6994, 0.0019, 0.0027], ["S", 0.7006, 0.0027, 0.1301], ["O", 0.3538, 0.0955, 0.7341], ["O", 0.7307, 0.5967, 0.6732], ["O", 0.2802, 0.5016, 0.6098], ["Ta", 0.9174, 0.5036, 0.8112], ["O", 0.7394, 0.9567, 0.465], ["O", 0.1323, 0.2226, 0.2859], ["Er", 0.2052, 0.2704, 0.6351], ["Er", 0.7148, 0.7411, 0.2939], ["O", 0.4636, 0.7438, 0.6515], ["O", 0.4421, 0.5914, 0.3262], ["Er", 0.1536, 0.3528, 0.7963], ["O", 0.3738, 0.7254, 0.8952], ["O", 0.9713, 0.5712, 0.3602], ["O", 0.9745, 0.8063, 0.3207], ["O", 0.8542, 0.7837, 0.4915], ["Er", 0.8746, 0.8951, 0.6549], ["Ta", 0.2865, 0.599, 0.6807], ["O", 0.7807, 0.1799, 0.7386], ["O", 0.2235, 0.068, 0.6431], ["O", 0.3638, 0.6835, 0.7511], ["Er", 0.5831, 0.1793, 0.7769], ["O", 0.4164, 0.1649, 0.4392], ["O", 0.0082, 0.8759, 0.7319], ["O", 0.233, 0.2738, 0.4294], ["O", 0.7276, 0.8539, 0.5727], ["O", 0.122, 0.763, 0.5406], ["O", 0.1121, 0.42, 0.3484], ["O", 0.8963, 0.1765, 0.2234], ["Er", 0.9324, 0.5727, 0.6498], ["O", 0.9452, 0.2173, 0.844], ["O", 0.5501, 0.7897, 0.2569], ["O", 0.2515, 0.0558, 0.5157], ["O", 0.5983, 0.2843, 0.6844], ["Ta", 0.0671, 0.0097, 0.3089], ["Ta", 0.1461, 0.9191, 0.5802], ["Er", 0.8141, 0.3164, 0.539], ["O", 0.8773, 0.9756, 0.2931], ["Ta", 0.5962, 0.3397, 0.4128], ["O", 0.4783, 0.2436, 0.5915], ["O", 0.0073, 0.9979, 0.3866], ["O", 0.7445, 0.8399, 0.7294], ["O", 0.156, 0.6495, 0.6664], ["Ta", 0.3678, 0.5181, 0.5381], ["O", 0.7655, 0.4754, 0.5841], ["O", 0.4126, 0.3711, 0.6728], ["O", 0.1342, 0.9383, 0.2478], ["O", 0.4286, 0.9497, 0.4907], ["O", 0.6186, 0.3167, 0.4959], ["Er", 0.6947, 0.5619, 0.5174], ["Er", 0.244, 0.7401, 0.4751], ["O", 0.7252, 0.5298, 0.4302], ["O", 0.6253, 0.5452, 0.8988], ["O", 0.9382, 0.1883, 0.5346], ["O", 0.7248, 0.0117, 0.6451], ["Ta", 0.1714, 0.0034, 0.7689], ["Ta", 0.8539, 0.1853, 0.6715], ["O", 0.8998, 0.3457, 0.6281], ["O", 0.7317, 0.7687, 0.3805], ["O", 0.5785, 0.5271, 0.7808], ["Er", 0.3125, 0.7756, 0.823], ["O", 0.9436, 0.4536, 0.4638], ["O", 0.2441, 0.3084, 0.543], ["Er", 0.0438, 0.6748, 0.2751], ["O", 0.6253, 0.1222, 0.5549], ["O", 0.9952, 0.1365, 0.6744], ["O", 0.8727, 0.6316, 0.8394], ["Ta", 0.1979, 0.0653, 0.4316], ["Ta", 0.4162, 0.7502, 0.3269], ["O", 0.2, 0.4797, 0.4901], ["Ta", 0.0089, 0.3109, 0.2784], ["Er", 0.533, 0.9008, 0.5853], ["O", 0.999, 0.7895, 0.6278], ["O", 0.5004, 0.5493, 0.4784], ["O", 0.27, 0.7572, 0.2925], ["O", 0.1849, 0.4062, 0.7091], ["Ta", 0.0969, 0.2738, 0.4841], ["Ta", 0.5839, 0.4308, 0.6397], ["O", 0.2441, 0.1087, 0.3507], ["O", 0.0504, 0.0707, 0.4788], ["O", 0.8052, 0.6201, 0.253], ["O", 0.3517, 0.7123, 0.4024], ["Ta", 0.4212, 0.1143, 0.6566], ["O", 0.4162, 0.7138, 0.5258], ["Ta", 0.4974, 0.4313, 0.8433], ["O", 0.5097, 0.9636, 0.7952], ["O", 0.0121, 0.994, 0.5768], ["Er", 0.8164, 0.0333, 0.3777], ["O", 0.9615, 0.2387, 0.4261], ["Ta", 0.8648, 0.9514, 0.5194], ["O", 0.889, 0.5355, 0.739], ["Ta", 0.4591, 0.1214, 0.5197], ["O", 0.1471, 0.8725, 0.4299], ["O", 0.5054, 0.3721, 0.3567], ["O", 0.5305, 0.5193, 0.5802], ["O", 0.5855, 0.9009, 0.3579], ["O", 0.728, 0.2933, 0.3895], ["O", 0.101, 0.5323, 0.8185], ["O", 0.3258, 0.4235, 0.8506], ["Er", 0.9125, 0.737, 0.4052], ["Ta", 0.9389, 0.3977, 0.3907], ["Er", 0.5601, 0.752, 0.4364], ["O", 0.8611, 0.2329, 0.3287], ["O", 0.1947, 0.8954, 0.82], ["O", 0.7797, 0.3238, 0.8296], ["Er", 0.3, 0.3612, 0.3485], ["O", 0.355, 0.9749, 0.5909], ["Er", 0.5718, 0.8792, 0.7252], ["O", 0.1399, 0.1433, 0.7942], ["O", 0.0256, 0.4706, 0.2473], ["O", 0.4833, 0.2587, 0.8345], ["Er", 0.7917, 0.6847, 0.7601], ["O", 0.4976, 0.0038, 0.6754], ["H", 0.8691, 0.0808, 0.234], ["H", 0.1953, 0.9937, 0.2182], ["H", 0.5762, 0.8725, 0.2352], ["H", 0.7539, 0.5502, 0.2253], ["H", 0.9058, 0.1176, 0.839], ["H", 0.7254, 0.5838, 0.8916], ["H", 0.3618, 0.6368, 0.9072], ["H", 0.8676, 0.2395, 0.841]]}, "structure_after_r2scan": {"lattice_angstrom": [[10.97, 0.0, 0.0], [-5.485, 9.5, 0.0], [0.0, 0.0, 24.462]], "sites_fractional": [["W", 0.2684, 0.6866, 0.0619], ["S", 0.9352, 0.353, 0.9969], ["S", 0.9342, 0.353, 0.125], ["W", 0.4353, 0.0196, 0.0619], ["S", 0.1026, 0.6868, 0.9973], ["S", 0.1012, 0.6865, 0.1262], ["W", 0.2675, 0.1859, 0.0613], ["S", 0.935, 0.8526, 0.997], ["S", 0.9338, 0.8525, 0.1256], ["W", 0.4346, 0.5193, 0.0614], ["S", 0.1012, 0.1861, 0.997], ["S", 0.1012, 0.1854, 0.1255], ["W", 0.6007, 0.8524, 0.0613], ["S", 0.2676, 0.5197, 0.9977], ["S", 0.2678, 0.5189, 0.1259], ["W", 0.6011, 0.3522, 0.0608], ["S", 0.2682, 0.0191, 0.9974], ["S", 0.2682, 0.0198, 0.1256], ["W", 0.768, 0.6861, 0.0611], ["S", 0.4334, 0.352, 0.9972], ["S", 0.4348, 0.3525, 0.1254], ["W", 0.9345, 0.0192, 0.0612], ["S", 0.6008, 0.6864, 0.9972], ["S", 0.6018, 0.6859, 0.1256], ["W", 0.768, 0.1863, 0.0611], ["S", 0.4344, 0.8535, 0.9977], ["S", 0.4351, 0.8529, 0.1262], ["W", 0.9359, 0.5197, 0.0614], ["S", 0.6008, 0.1853, 0.9969], ["S", 0.6023, 0.187, 0.1255], ["W", 0.1011, 0.8526, 0.0616], ["S", 0.7699, 0.5194, 0.9975], ["S", 0.7676, 0.5185, 0.1248], ["W", 0.101, 0.3523, 0.0616], ["S", 0.7675, 0.019, 0.997], ["S", 0.767, 0.0186, 0.1249], ["O", 0.326, 0.0896, 0.7369], ["O", 0.7069, 0.582, 0.6761], ["O", 0.2683, 0.4975, 0.6179], ["Ta", 0.9023, 0.506, 0.8098], ["O", 0.7229, 0.9543, 0.4528], ["O", 0.125, 0.2262, 0.2941], ["Er", 0.1883, 0.2777, 0.6424], ["Er", 0.7308, 0.752, 0.2885], ["O", 0.4399, 0.7486, 0.6546], ["O", 0.4182, 0.5887, 0.3518], ["Er", 0.1462, 0.3618, 0.8031], ["O", 0.3657, 0.712, 0.8902], ["O", 0.9543, 0.5699, 0.3647], ["O", 0.9618, 0.8066, 0.3228], ["O", 0.8042, 0.771, 0.4874], ["Er", 0.8985, 0.9209, 0.6683], ["Ta", 0.2697, 0.6, 0.6857], ["O", 0.7418, 0.1538, 0.7352], ["O", 0.1796, 0.0653, 0.6446], ["O", 0.3518, 0.6925, 0.7543], ["Er", 0.5616, 0.1753, 0.7727], ["O", 0.3924, 0.155, 0.4431], ["O", 0.9949, 0.8858, 0.7434], ["O", 0.2108, 0.2643, 0.4362], ["O", 0.6503, 0.8465, 0.554], ["O", 0.0816, 0.7524, 0.5417], ["O", 0.0979, 0.4216, 0.3527], ["O", 0.9182, 0.1909, 0.2213], ["Er", 0.9087, 0.5661, 0.6498], ["O", 0.9253, 0.2183, 0.8379], ["O", 0.5255, 0.7413, 0.2634], ["O", 0.2209, 0.0503, 0.5187], ["O", 0.5817, 0.2762, 0.6824], ["Ta", 0.0631, 0.0135, 0.3117], ["Ta", 0.1093, 0.9065, 0.5821], ["Er", 0.7822, 0.3102, 0.5403], ["O", 0.8726, 0.9782, 0.2906], ["Ta", 0.5738, 0.3309, 0.4147], ["O", 0.4463, 0.2334, 0.5904], ["O", 0.9888, 0.9951, 0.3876], ["O", 0.7276, 0.8355, 0.7269], ["O", 0.1252, 0.6287, 0.6697], ["Ta", 0.3334, 0.514, 0.5415], ["O", 0.7372, 0.4701, 0.5846], ["O", 0.3887, 0.3323, 0.6753], ["O", 0.1326, 0.9404, 0.2516], ["O", 0.396, 0.9389, 0.4999], ["O", 0.5931, 0.3144, 0.4977], ["Er", 0.6622, 0.5553, 0.5177], ["Er", 0.2231, 0.7362, 0.4783], ["O", 0.6989, 0.5237, 0.4318], ["O", 0.6199, 0.5179, 0.8997], ["O", 0.8946, 0.1677, 0.5332], ["O", 0.7003, 0.9984, 0.6412], ["Ta", 0.1598, 0.0102, 0.7806], ["Ta", 0.8184, 0.1749, 0.6674], ["O", 0.871, 0.3404, 0.6257], ["O", 0.7194, 0.7624, 0.3734], ["O", 0.5646, 0.5178, 0.783], ["Er", 0.3047, 0.7834, 0.8244], ["O", 0.9146, 0.4361, 0.467], ["O", 0.2011, 0.3018, 0.5502], ["Er", 0.0359, 0.6748, 0.2831], ["O", 0.5962, 0.1195, 0.5574], ["O", 0.9737, 0.1488, 0.676], ["O", 0.855, 0.6324, 0.8379], ["Ta", 0.1699, 0.0553, 0.4363], ["Ta", 0.4037, 0.7497, 0.3331], ["O", 0.175, 0.4689, 0.4891], ["Ta", 0.0051, 0.3199, 0.2808], ["Er", 0.491, 0.8953, 0.5865], ["O", 0.9906, 0.7878, 0.64], ["O", 0.4728, 0.5539, 0.4837], ["O", 0.2599, 0.756, 0.2962], ["O", 0.1892, 0.4098, 0.7173], ["Ta", 0.0655, 0.2601, 0.4872], ["Ta", 0.565, 0.4239, 0.639], ["O", 0.2296, 0.1026, 0.3565], ["O", 0.0191, 0.0602, 0.4817], ["O", 0.8128, 0.6224, 0.2515], ["O", 0.3521, 0.7414, 0.4097], ["Ta", 0.3854, 0.1139, 0.659], ["O", 0.3508, 0.6949, 0.5393], ["Ta", 0.4833, 0.4186, 0.8449], ["O", 0.4936, 0.9653, 0.7945], ["O", 0.9485, 0.9466, 0.5773], ["Er", 0.802, 0.0338, 0.3721], ["O", 0.9414, 0.2313, 0.4245], ["Ta", 0.8175, 0.9436, 0.5176], ["O", 0.8776, 0.5422, 0.738], ["Ta", 0.43, 0.118, 0.5225], ["O", 0.118, 0.8622, 0.4342], ["O", 0.479, 0.3615, 0.3603], ["O", 0.5007, 0.5063, 0.5827], ["O", 0.5776, 0.9059, 0.3525], ["O", 0.7072, 0.2874, 0.3903], ["O", 0.0853, 0.5332, 0.819], ["O", 0.3201, 0.4264, 0.8553], ["Er", 0.8888, 0.7319, 0.4067], ["Ta", 0.9178, 0.3909, 0.3932], ["Er", 0.5575, 0.7392, 0.4303], ["O", 0.8479, 0.2377, 0.3264], ["O", 0.1852, 0.8998, 0.8298], ["O", 0.7589, 0.3245, 0.8222], ["Er", 0.2802, 0.3602, 0.3581], ["O", 0.315, 0.9682, 0.5966], ["Er", 0.5579, 0.8859, 0.7235], ["O", 0.1296, 0.1529, 0.8038], ["O", 0.0246, 0.4806, 0.25], ["O", 0.454, 0.2413, 0.8317], ["Er", 0.7692, 0.6782, 0.7589], ["O", 0.4702, 0.0075, 0.6774], ["H", 0.886, 0.0936, 0.2316], ["H", 0.2162, 0.9972, 0.2301], ["H", 0.5052, 0.7693, 0.2288], ["H", 0.7675, 0.5508, 0.2238], ["H", 0.8887, 0.1191, 0.8322], ["H", 0.7177, 0.5702, 0.8863], ["H", 0.3534, 0.6188, 0.892], ["H", 0.8461, 0.2379, 0.8341]]}, "definitions": "The barrier for holes is the channel's valence edge less the insulator's, and that for electrons is the insulator's conduction edge less the channel's. By our own rule, the glass's valence edge passes over one filled level for every 20 anions, which in oxides usually puts it 0.2 to 0.7 eV under the highest, and with nitrogen can put it further. Its conduction edge passes over up to as many empty levels that are spread over fewer than ten atoms.", "run_times": ["r²SCAN and HSE06 on the channel in our DFT code, 2 runs (3 to 12 atoms): 22 to 28 s each on 16 vCPUs (AMD EPYC, Intel Xeon).", "melt, quench and vibrations of the glass with PET-MAD, 6 runs (96 atoms): 819 to 1,031 s each on 4 vCPUs (Intel Xeon).", "r²SCAN relaxation of the glass in our DFT code, 6 runs (96 atoms): 144 to 791 s each on 16 vCPUs (AMD EPYC, Intel Xeon).", "levels of the glass in our DFT code, once with HSE06 and twice with dielectric-dependent PBE0, 6 runs (96 atoms): 209 to 1,172 s each on 16 vCPUs (AMD EPYC, Intel Xeon).", "melt and quench of the film with PET-MAD, 16 runs (120 atoms): 681 to 2,093 s each on 4 vCPUs (AMD EPYC, Intel Xeon).", "relaxation of the sheet on the film with PET-MAD and D3, 16 runs (156 atoms): 253 to 636 s each on 4 vCPUs (AMD EPYC, Intel Xeon).", "r²SCAN+rVV10 relaxation of the stack in our DFT code, 16 runs (156 atoms): 68 to 209 s each on 16 vCPUs (AMD EPYC, Intel Xeon)."]}